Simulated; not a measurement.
{"formula": "Ca2PtGa10", "space_group": "I4/mmm", "property": "optical response and colour of a metal", "method": {"name": "r²SCAN", "program": "dft", "known_error": "In our tests on 21 metals, its reflectance near 633 nm missed the measured one by 4 percentage points in the median, but by 19 to 28 in copper, TiN and AuAl₂, and in an earlier test by 38 in VN."}, "notes": ["The spectrum is that of independent particles, without local fields or spin–orbit coupling. The free electrons' damping isn't calculated, but taken as 0.1 eV. The transitions between bands are smeared by 0.1 eV, and their lifetimes, which would smooth peaks and dips, are left out.", "A reflectance is a flat surface's at normal incidence, and the colour is that of its mirror reflection in daylight. They and ε are means over polarisations. The film is free-standing and has that mean ε, and the sunlight is AM1.5G. The sphere is far smaller than the wavelength, and a value for a range is a mean over photon energy. The dip is the lowest clear local minimum from 390 to 750 nm, and its place is only rough.", "The lowest plasmon is taken as the first energy at which ε₁ rises through zero with an ε₂ under 2, or under 5 if that zero is sharp. The strongest peak of energy loss can lie far higher. Over 8 eV ε₁ often grazes zero, so the plasmon can be many eV wide, and another zero could have counted. Its energy hasn't been tested against measurement."], "structure": {"cell": {"a": 4.277, "c": 27.288}, "sites": [["Ca", "4e", 0, 0, 0.1447], ["Pt", "2a", 0, 0, 0], ["Ga", "4d", 0, 0.5, 0.25], ["Ga", "4e", 0, 0, 0.304], ["Ga", "4e", 0, 0, 0.3935], ["Ga", "8g", 0, 0.5, 0.052]], "relaxed_in": "r²SCAN", "starting_structure": "a guess, made by putting other elements into another crystal's structure, and relaxing or resizing it with learned potentials"}, "values": {"unscreened_plasma_energy_of_free_electrons_eV": 5.1, "least_unscreened_plasma_energy_over_polarisations_eV": 3.39, "polarisation_of_plasmon_and_onset": "across c", "lowest_plasmon_eV": 13.95, "interband_onset_eV": null, "reflectance_percent": {"450 nm": 61, "550 nm": 60, "633 nm": 56, "650 nm": 55}, "permittivity_at_633_nm": {"ε1": 5.4, "ε2": 26}, "dip_in_reflectance": {"wavelength_nm": 730, "reflectance_percent": 53}, "interband_ε2": {"0.5 eV": 60, "0.75 eV": 48, "1 eV": 27, "1.25 eV": 21, "1.5 eV": 18, "2 eV": 26, "3 eV": 19, "5 eV": 6.2}, "colour_CIELAB": {"L*": 81, "a*": -2, "b*": -2, "C*": 2}, "sunlight_absorbed_by_an_opaque_piece_percent": 37, "daylight_through_a_10_nm_film_percent": 15, "width_of_hyperbolic_range_eV": 0.0, "absorption_of_a_small_sphere_in_water_um2_per_um3": {"400 to 700 nm": 11, "700 to 1350 nm": 5.5}, "mean_interband_ε2_from_800_to_2500_nm": 33}, "ground_state": {"method": "r²SCAN", "program": "dft", "energy_above_hull_meV_per_atom": 0, "magnetic_order": "none"}, "notes_on_the_results": {"notes": ["The free electrons' plasma energy is 5.10 eV (5.8 across c and 3.4 along c). The plasmon is given for light polarised across c, where the crystal conducts best. That polarisation's ε₁ first rises through zero at 1.70 eV, but with an ε₂ of 21 that is too damped to count as a plasmon. The lowest zero that is sharp, or has little loss, is the plasmon at 13.95 eV.", "Up to 8 eV, the mean ε₂ of the transitions between bands has a local peak of 28 at 2.2 eV. For light polarised across c, the ε₂ of the transitions between bands is already over 1 at 0.3 eV, the lowest energy that is looked at, so no onset is given. A clear window, in which it stays under 1 just above the plasmon, is looked for only where the plasmon lies under 5 eV.", "At 633 nm, depending on the polarisation, it reflects 57% across c and 54% along c, a contrast of 3 points.", "The absorption of a small sphere of it in water has no strong, clear peak between 0.5 and 5 eV, but rises to 72 μm² per μm³ by 5 eV. The sphere's plasmon needs ε₁ near −3.5 and a small ε₂.", "From 1.25 eV to 1.69 eV, ε₁ is negative for one polarisation and positive for another, and that is the widest of several such stretches. But to count as hyperbolic it has to be larger in size than ε₂ in both, and no such range is 0.05 eV wide. Within that stretch it comes nearest at 1.42 eV, where ε is −9.3 + 22i across c and 6.6 + 15i along c."]}, "run_times": {"this_property": ["r²SCAN single point with independent-particle optics (13 atoms, 256 k-points, 128-point k-mesh for the optics, 173 bands, k·p interpolation between the k-points): 2.8 min on 4 vCPUs (AMD EPYC)."]}}